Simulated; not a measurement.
{"formula": "Li2HgZnCl6", "space_group": "R3", "property": "effective masses", "method": {"name": "r²SCAN without spin–orbit coupling or phonons, as the bare bands' conductivity masses, averaged over each edge's carriers at 300 K", "program": "The DFT code and BoltzTraP2 26.3.1", "known_error": "We have no test on bands as narrow as its holes', whose masses depend strongly on the functional, and whose real carriers often hop as small polarons, while in our tests the electrons' masses of 12 semiconductors were 8% off HSE06's."}, "notes": ["A carrier's mass is the harmonic mean over directions.", "The distance to the next band is the least at one k-point, among the states within 0.1 eV of the edge.", "Spin–orbit coupling on its heavy atoms can change the masses markedly.", "Coordinates of k are in the reciprocal axes of the conventional cell.", "The remaining notes are on the crystal's structure and ground state.", "The gap of a halide in r²SCAN is typically 25 to 35% too narrow, by our tests."], "caution": "The crystal's structure or ground state is in some doubt; see the notes after the results.", "values": {"electron_mass_mₑ": 0.54, "electron_masses_by_direction_mₑ": {"in the ab plane": 0.55, "along c": 0.51}, "electron_density_of_states_mass_mₑ": 0.52, "effective_density_of_conduction_states_at_300_K_per_cm3": 9.3e+18, "conduction_bottom_at": "Γ", "distance_to_the_next_conduction_band_eV": 3.08, "hole_mass_mₑ": 4.9, "hole_masses_by_direction_mₑ": {"in the ab plane": 5.0, "along c": 4.5}, "hole_density_of_states_mass_mₑ": 9.0, "effective_density_of_valence_states_at_300_K_per_cm3": 6.8e+20, "valence_top_at": "near k = (0, 0, 0.4)", "distance_to_the_next_valence_band_eV": 0.0}, "structure": {"cell": {"a": 6.417, "c": 17.436}, "sites": [["Li", "3a", 0, 0, 0], ["Li", "3a", 0, 0, 0.4891], ["Hg", "3a", 0, 0, 0.2018], ["Zn", "3a", 0, 0, 0.6924], ["Cl", "9b", 0.0146, 0.3381, 0.7541], ["Cl", "9b", 0.0223, 0.7113, 0.5923]], "relaxed_in": "r²SCAN", "starting_structure": "a calculated one from the Alexandria database"}, "ground_state": {"method": "r²SCAN", "program": "dft", "energy_above_hull_meV_per_atom": 51, "magnetic_order": "none"}, "notes_on_the_results": {"notes": ["The remaining notes are on the crystal's structure and ground state.", "Started from a learned potential's guess instead, DFT relaxes the crystal into another form, with space group R3 and 21.46 Å³ per atom, which is 7 meV per atom lower, and which the energy above the hull doesn't count."]}, "run_times": {"this_property": ["r²SCAN single point with band energies (10 atoms, 4×4×4 k-mesh, bands at 56 k-points): 22 s on 4 vCPUs (Intel Xeon).", "r²SCAN single point with band energies, 4 runs (10 atoms, 4×4×4 k-mesh): from 10 s (bands at 267 k-points) to 23 s (bands at 320 k-points) on 16 vCPUs (Intel Xeon), summing to 57 s.", "BoltzTraP2, band interpolation and Boltzmann transport (10 atoms, 8 bands, 580 irreducible k-points): 7 s on 4 vCPUs (AMD EPYC).", "Together these used 17 vCPU-minutes."]}}